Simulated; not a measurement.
{"formula": "Sc4C2BiSb", "space_group": "P-6m2", "property": "Bader charges", "method": {"name": "r²SCAN, with Bader's analysis of the density", "program": "our DFT code", "known_error": "In our tests on over 100 crystals, our DFT code's and VASP's mean charges of an element differed by 0.01 e in the median, and by about 0.3 e at most, in perchlorates, where our DFT code's match a calculation with all the electrons."}, "notes": ["A Bader charge is not an oxidation state: in a salt it's usually smaller, and in an alloy it also counts how the atoms share the space.", "Our own script averages the atoms' charges, and gives any maximum of the density on a bond between two like atoms of a non-metal or metalloid to those atoms.", "Electrons between the atoms, as in an electride, count as an atom's unless the density has a maximum there.", "The values leave out spin–orbit coupling."], "structure": {"cell": {"a": 3.437, "c": 14.392}, "sites": [["Sc", "2g", 0, 0, 0.338], ["Sc", "2h", "1/3", "2/3", 0.173], ["C", "2i", "2/3", "1/3", 0.2537], ["Bi", "1a", 0, 0, 0], ["Sb", "1d", "1/3", "2/3", 0.5]], "relaxed_in": "r²SCAN", "starting_structure": "a calculated one from the Open Quantum Materials Database"}, "values": {"mean_charges_e": {"Sc": 1.64, "C": -2.27, "Bi": -0.94, "Sb": -1.07}, "mean_basin_volumes_Å3": {"Sc": 10.9, "C": 18.8, "Bi": 33.9, "Sb": 32.2}}, "ground_state": {"method": "r²SCAN", "program": "our DFT code", "energy_above_hull_meV_per_atom": 2, "magnetic_order": "none"}, "run_times": {"this_property": ["Our DFT code, r²SCAN single point with Bader charges (8 atoms, 784 k-points): 25 s on 4 vCPUs (AMD EPYC)."]}}